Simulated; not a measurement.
{"formula": "La2GeBr2", "space_group": "P-3m1", "property": "relaxed structure and formation energy", "method": {"name": "r²SCAN+rVV10", "program": "dft", "known_error": "On layered crystals in our tests, it missed measured formation enthalpies by 0.08 eV per atom and volumes by 1.9% on average. Its competing phases and elements may have used any of our builds. Put on one zero, their energies agreed within 0.13 meV per atom in nine of ten, but about one magnetic run in fifty ended in another state."}, "notes": ["The hull is built from a list of measured and predicted phases of these elements, in the same method. Most of those were relaxed by a learned potential and then loosely by DFT, which in a few left the potential's cell as it was.", "The formation energy is relative to double hcp La, diamond Ge and solid Br₂."], "caution": "Some of these results are doubtful; see the notes after them.", "values": {"formation_energy_eV_per_atom": -1.736, "energy_above_hull_meV_per_atom": 0, "cohesive_energy_eV_per_atom": 4.83, "band_gap_eV": 0.56, "gap_is_direct": false, "least_direct_gap_eV": 0.62, "density_g_per_cm3": 5.09, "volume_Å3_per_atom": 33.28, "magnetic_order": "none", "dimensions_of_bonding": 2, "is_polar": false, "nearest_neighbours_Å": {"La–Ge": 3.07, "La–Br": 3.09}, "neighbours": {"La": "3 Ge at 3.07 Å and 3 Br at 3.09 Å", "Ge": "6 La at 3.07 Å [octahedron]", "Br": "3 La at 3.09 Å"}, "lowest_mixture_of_other_formulas": [{"formula": "La6Ge3Br5", "space_group": "C2/m", "share_of_atoms": 0.778, "formation_energy_eV_per_atom": -1.665, "structure_is_by_analogy": true}, {"formula": "LaBr3", "space_group": "P6_3/m", "share_of_atoms": 0.133, "formation_energy_eV_per_atom": -2.301, "structure_is_from": "the Materials Project"}, {"formula": "La3Ge3Br2", "space_group": "C2/m", "share_of_atoms": 0.089, "formation_energy_eV_per_atom": -1.434, "structure_is_from": "the Materials Project"}], "energy_above_that_mixture_meV_per_atom": -6}, "structure": {"cell": {"a": 4.416, "c": 9.852}, "sites": [["La", "2d", "1/3", "2/3", 0.1728], ["Ge", "1a", 0, 0, 0], ["Br", "2d", "1/3", "2/3", 0.6493]], "relaxed_in": "r²SCAN+rVV10", "before_relaxation": {"source": "a calculated one, made by putting other elements into a structure from the Materials Project or the Crystallography Open Database and relaxing it with the learned potential PET-OMat", "space_group": "P-3m1", "cell": {"a": 4.426, "c": 11.239}, "sites": [["La", "2d", "1/3", "2/3", 0.1524], ["Ge", "1a", 0, 0, 0], ["Br", "2d", "1/3", "2/3", 0.6895]]}}, "notes_on_the_results": {"notes": ["DFT reaches this structure both by itself and after a learned potential has taken the relaxation's first steps. No distortion of lower symmetry was looked for, except any that an order of spins or orbitals brings, so the crystal may be unstable against one.", "With a gap as narrow as this crystal's, r²SCAN+rVV10 can put the wrong valley lowest, as it does in Ge.", "Through its 3 Br, La shares corners with 6 La (La–Br–La 91°). That count leaves out Ge.", "The strongest bonds, judged by their lengths, form layers, and the shortest contact between those is Br–Br at 3.89 Å.", "Another structure of this formula, one built by analogy with a form of La₂GeI₂, in space group R-3m, lies 2 meV per atom above the crystal, which counts as a tie, and has nearly the same volume.", "The relaxed crystal is itself among the listed phases, one built by analogy with a form of Gd₂GeBr₂.", "No moments survive from a start with parallel spins.", "The band gap is indirect, from Γ to M. The least direct gap lies at M.", "At its size, the gap in r²SCAN+rVV10 is typically 20 to 40% too narrow, by our tests, and can be under half the real one."]}, "run_times": {"relaxation_and_ground_state": ["The learned potential PET-MAD, first guess at the structure, which DFT may not use (5 atoms): 14 s on 4 vCPUs (AMD EPYC).", "r²SCAN+rVV10 single point, 4 runs (5 atoms): from 4 s to 5 s (both of those: 288 k-points) on 4 vCPUs (AMD EPYC), summing to 19 s.", "r²SCAN+rVV10 relaxation, 4 runs (5 atoms): from 4 s (75 k-points, 2 steps) to 7 s (243 k-points, 4 steps) on 4 vCPUs (AMD EPYC), summing to 25 s.", "r²SCAN+rVV10 single point with band energies, 2 runs (5 atoms, 196 k-points): 4 s (bands at 21 k-points) and 6 s (bands at 113 k-points) on 4 vCPUs (AMD EPYC).", "Together these used 4.5 vCPU-minutes."]}}